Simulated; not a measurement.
{"property": "capture of carriers at a defect's level", "host": "monoclinic HfO₂", "formula": "HfO2", "space_group": "P2_1/c", "defect": "Ta on a site of Hf next to an interstitial N", "symbol": "Ta_Hf–N_i", "level": "(+2/+1)", "method": "Every value is calculated by DFT, and not measured, in our plane-wave PAW DFT code. Each is under its method's name: the screened hybrid HSE06; DD-r²SCAN, which is r²SCAN with a share of 1/ε∞ = 0.22 of unscreened exact exchange; the middle-range hybrid HISS; or plain r²SCAN, whose gap is too narrow. The cell has 144 sites, on r²SCAN's lattice, with one mean-value k-point and smooth cutoffs centred on 510 eV (HSE06 and HISS) and 540 eV (DD-r²SCAN and r²SCAN). Each charge's start came from a search of many sites, shapes and spins in r²SCAN and HSE06, on an earlier build. HSE06 relaxed those starts. To find two states that a downhill path joins, one charge's structure is then given the other charge and relaxed. Each method relaxed both states at those spins, and followed each along the line through the minima, with closed shells kept unpolarised. Lower electronic states were searched for at both minima's structures, and not at the other points. The points take a looser SCF tolerance than the default, which moved a test's energy by under 0.2 meV. Where the carrier leaves its orbital on the defect, the difference of the two curves is extended as a straight line. Levels have Kumagai and Oba's correction (Phys. Rev. B 89, 195205), and count from that method's own band edges. The ions beyond the cell are added, as a second vibration that a point charge displaces, to the relaxation energies, Huang–Rhys factors, light, barriers and cross-sections. Cross-sections follow Alkauskas, Yan and Van de Walle (Phys. Rev. B 90, 075202), on each method's anharmonic curves. All take HSE06's electron–phonon coupling with the bands within 26 meV of the edge, uncorrected for the cell's charge, and a point charge's Sommerfeld factor at HSE06's harmonic mean mass. That analysis is by our own code. There is no spin–orbit coupling, dispersion term, vibrational entropy or narrowing of the gap by vibrations.", "lab_check": {"result": "This kind missed most of the marks that were set before it was compared with measurements. Only its levels passed. The figures are HSE06's, mostly for Si, Ge and GaN, and no gate oxide or silicon nitride was checked.", "levels": "Passed in HSE06 and DD-r²SCAN, and missed in the other two. 55 of 57 were found, and missed by 0.13 eV on average (10% of the gap), and by up to 0.67. DD-r²SCAN's missed by 0.13, HISS's by 0.18 and r²SCAN's by 0.28. Differences within a host missed by 0.14 eV, which is 90% of their mean size, though those over 0.2 eV had the right sign in 93% of pairs. The only three in oxides (Ga₂O₃ and ZnO) were all about 0.4 eV too shallow (34 to 71% of their depth). HSE06's gaps of GaN and AlN are 8% too narrow, and the other hybrids' 5 to 16% too wide. Oxides' gaps may be further off.", "relaxation_energies": "Missed. 20 were too large by 0.17 eV on average (53% of the measured mean), as an offset and not a factor, and the other hybrids' were larger still. In GaN about 0.07 eV of that comes from how the measured ones are defined. Changes within a host were good to 28%, and those over 0.1 eV had the right sign in 96% of pairs. Ten phonon energies were 37% too low, largely as they leave out the ions beyond the cell.", "light": "Missed. All 16 energies were too low, by 0.45 eV on average (17%; DD-r²SCAN's missed by 12% and HISS's by 11%) and by up to 1.3 in ZnO, though changes over 0.2 eV within a host all had the right sign. Ten widths in GaN were within 11% on average, but their order was unreliable.", "cross_sections": "Missed badly. 30 of 44 got a value. The 16 that release under three times their relaxation energy were off by a median factor of 10, and by up to 10⁵. The other 14 were off by a median factor of about 6,000, and by up to 10¹⁰ or more, nearly all too low, as were all 7 at attractive centres.", "barriers": "Missed. The cross-sections' own had a value for only 11, which missed by 0.02 eV on average, or as much as their size. Of the 16 classical barriers on the curves, 8 were under 0.1 eV, and the rest were 0.12 to 2.3 eV. So a high barrier or a small cross-section here doesn't show that the real capture is slow."}, "known_error": "A random sample, of 69 levels of 25 defects, was repeated in HSE06 in a cell about twice as large, at one k-point. In gaps over 2 eV the levels moved by 0.3% of the gap on average, the relaxation energies by 1.5% of their mean and the barriers by 5% of theirs. In narrower gaps those were 1.3%, 7% and 27%, the last mostly in a few cases. Cross-sections typically moved under twofold, but at worst by over 10⁵ (in Ge). By the later, fuller set of those repeats, about one in nine distances between the minima, and one in seven Huang–Rhys factors, moved by 10% or more. Searching 26 crossings in all coordinates changed their barriers by about 20% of their mean, and lowered 5 by over 0.1 eV. In a small cell, VASP's HSE06 repeated 172 sums of the two relaxation energies to 0.3% of their mean in the wider gaps, and to 0.5% in the narrower. In one more it ended in another electronic state, and was 55% higher. A barrier that rests on an extended curve is rough. Searching 61 defects again, with three times the random moves, found a lower state at 7 of their 183 stable charges (4%).", "definitions": "Q is the mass-weighted distance along the straight line from the higher charge's minimum (x = 0) to the lower's (x = 1). A charge's relaxation energy is its energy at the other's structure above its own minimum. Its phonon energy is from the cell's curvature along Q about that minimum, and its Huang–Rhys factor counts the phonons in its relaxation. A barrier on the curves is the least classical energy at which the two states meet, with the carrier at its band's edge. Tunnelling or a crossing off the line can make a real activation energy far lower, and a repulsive centre's field adds to it. Marcus's is (released − λ)²/4λ, for the mean relaxation energy λ, where the two are within twofold. A capture is inverted if it releases more than the final charge's relaxation energy. Light's energies are vertical ones, between the level and that band's edge. They're given where they lie in the gap and both charges keep the carrier on the defect, and don't show that it glows. A width is at half height, for a Gaussian. It takes one vibration along the line for all those in the cell, and so is narrower than they would give wherever soft and stiff ones both take part. A cross-section is for direct capture by many phonons alone, into one final structure, and is the coefficient over √(3kT/m), with the density-of-states mass. It leaves out capture through excited or hydrogen-like states, other vibrations, Auger capture and light, so a real one can be far larger. The carrier is taken to be in its band, though many oxides trap holes by themselves. A host's atom between the sites, with an empty site beside it, has sometimes just swung aside by about 1 Å, with its bonds whole. A small v is a vacancy.", "notes_with_values_in_HSE06_unless_they_name_another_method": ["In this host HSE06 traps a hole with no defect, about 0.11 eV from its band's edge. So a defect binds one only by as much as its level is deeper than that.", "Some of these results are doubtful; see the notes after them."], "band_gap_eV": {"HSE06": 5.72, "DD-r²SCAN": 6.58, "HISS": 6.58, "r²SCAN": 4.59}, "level_above_valence_band_eV": {"HSE06": 4.36, "DD-r²SCAN": 4.73, "HISS": 4.84, "r²SCAN": 3.65}, "distance_between_the_minima_u½Å": {"HSE06": 1.48, "DD-r²SCAN": 1.49, "HISS": 1.45, "r²SCAN": 1.46}, "longest_move_of_an_atom_Å": {"HSE06": 0.11, "DD-r²SCAN": 0.11, "HISS": 0.11, "r²SCAN": 0.1}, "part_of_each_relaxation_energy_from_ions_beyond_the_cell_eV": 0.28, "states": [{"charge": 2, "net_spin_μB": 0, "structure_in_HSE06": "One Ta lies on a 7-fold site of Hf, with 7 O at 1.95 to 2.29 Å and 1 N at 2.39 Å. One N lies between the sites, with 2 O at 1.43 to 1.47 Å, 1 Hf at 2.17 Å and 1 Ta at 2.39 Å. Those two atoms are 2.39 Å apart.", "relaxation_energy_eV": {"HSE06": 0.89, "DD-r²SCAN": 0.93, "HISS": 0.96, "r²SCAN": 0.82}, "phonon_energy_meV": {"HSE06": 49, "DD-r²SCAN": 51, "HISS": 53, "r²SCAN": 47}, "Huang_Rhys_factor": {"HSE06": 16.0, "DD-r²SCAN": 16.0, "HISS": 16.0, "r²SCAN": 15.0}}, {"charge": 1, "net_spin_μB": 1, "structure_in_HSE06": "One Ta lies on a 7-fold site of Hf, with 7 O at 2.05 to 2.29 Å and 1 N at 2.41 Å. One N lies between the sites, with 2 O at 1.44 to 1.47 Å, 1 Hf at 2.17 Å and 1 Ta at 2.41 Å. Those two atoms are 2.41 Å apart.", "relaxation_is_a_rough_one_from_an_extended_curve_in": "r²SCAN", "relaxation_energy_eV": {"HSE06": 0.87, "DD-r²SCAN": 0.93, "HISS": 0.97, "r²SCAN": 0.76}, "phonon_energy_meV": {"HSE06": 48, "DD-r²SCAN": 49, "HISS": 52, "r²SCAN": 44}, "Huang_Rhys_factor": {"HSE06": 16.0, "DD-r²SCAN": 17.0, "HISS": 17.0, "r²SCAN": 14.0}}], "electron_capture": {"reaction": "Ta_Hf–N_i(+2) + e⁻ → Ta_Hf–N_i(+1)", "centre": "attractive", "energy_released_eV": {"HSE06": 1.36, "DD-r²SCAN": 1.85, "HISS": 1.73, "r²SCAN": 0.94}, "barrier_rests_on_an_extended_curve_in": "HSE06 and r²SCAN", "barrier_on_the_curves_eV": {"HSE06": 0.07, "r²SCAN": 0.01}, "Marcus's_barrier_eV": {"HSE06": 0.06, "DD-r²SCAN": 0.23, "HISS": 0.15, "r²SCAN": 0.01}, "emitted_light_eV": {"HSE06": 0.49, "DD-r²SCAN": 0.92, "HISS": 0.76}, "its_width_at_0_K_eV": {"DD-r²SCAN": 0.55, "HISS": 0.57}, "absorbed_light_that_frees_the_carrier_eV": {"HSE06": 2.25, "DD-r²SCAN": 2.78, "HISS": 2.7, "r²SCAN": 1.76}, "doubts_on_the_cross_section": "A value over 2.7e-14 cm² passes what s-wave scattering allows at 300 K, so it only shows that the capture is very fast.", "direct_multiphonon_cross_section_at_300_K_cm²": {"HSE06": 8e-14, "DD-r²SCAN": 2.4e-15, "HISS": 1.4e-14, "r²SCAN": 3e-13}, "its_range_among_the_hybrids_in_decades": 1.5, "in_HSE06": {"coupling_eV_per_u½Å": 0.053, "coupling_taken_at": "Ta_Hf–N_i(+1)", "Sommerfeld_factor_at_300_K": 21.0, "coefficient_at_300_K_cm³_per_s": 7.4e-07, "cross_section_cm²": {"150 K": 1.3e-13, "450 K": 6.8e-14}, "its_activation_energy_near_300_K_eV": -0.01}}, "hole_capture": {"reaction": "Ta_Hf–N_i(+1) + h⁺ → Ta_Hf–N_i(+2)", "centre": "repulsive", "energy_released_eV": {"HSE06": 4.36, "DD-r²SCAN": 4.73, "HISS": 4.84, "r²SCAN": 3.65}, "barrier_on_the_curves_eV": {"HSE06": "over 2.5", "DD-r²SCAN": "over 2.5", "HISS": "over 2.5", "r²SCAN": "over 2.5"}, "Marcus's_barrier_eV": {"HSE06": "over 2.5", "DD-r²SCAN": "over 2.5", "HISS": "over 2.5", "r²SCAN": "over 2.5"}, "emitted_light_eV": {"HSE06": 3.47, "DD-r²SCAN": 3.8, "HISS": 3.88, "r²SCAN": 2.83}, "its_width_at_0_K_eV": {"HSE06": 0.54, "DD-r²SCAN": 0.55, "HISS": 0.57, "r²SCAN": 0.51}, "absorbed_light_that_frees_the_carrier_eV": {"HSE06": 5.23, "DD-r²SCAN": 5.66, "HISS": 5.82}, "doubts_on_the_cross_section": "In HSE06 the capture releases over three times its relaxation energy, where one vibration gives far too little, and other routes usually take over.", "direct_multiphonon_cross_section_at_300_K_cm²": {"HSE06": "under 1e-24", "DD-r²SCAN": "under 1e-24", "HISS": "under 1e-24", "r²SCAN": "under 1e-24"}, "in_HSE06": {"coupling_eV_per_u½Å": 0.0073, "coupling_taken_at": "Ta_Hf–N_i(+2)", "Sommerfeld_factor_at_300_K": 0.0014}}, "agreement_between_methods": {"the_level_lies": {"in the gap's upper half": "HSE06, DD-r²SCAN, HISS and r²SCAN"}, "the_lower_barrier_on_the_curves_is": {"the electron's": "HSE06, DD-r²SCAN, HISS and r²SCAN"}, "the_electron's_capture_is": {"inverted": "HSE06, DD-r²SCAN, HISS and r²SCAN"}, "the_hole's_capture_is": {"inverted": "HSE06, DD-r²SCAN, HISS and r²SCAN"}, "range_of_λ_among_the_hybrids_as_percent_of_its_mean": 9}, "atoms_in_HSE06": {"orbital_that_takes_the_carrier": "By Löwdin's projections at x = 0.5 and one k-point, which can make like atoms differ, it has 72% on Ta1 (mostly d), and 1% on the half of the atoms that is furthest from the defect.", "bonds_and_near_distances_that_change_most_Å_from_+2_to_+1": ["O4–Ta1 1.955 → 2.055", "O3–Ta1 1.950 → 2.047", "Hf3–O3 2.221 → 2.127", "Hf4–O6 2.284 → 2.192", "Hf2–O4 2.087 → 2.006", "O7–Ta1 2.156 → 2.226"], "columns": "atom | place at x = 0, in Å from the defect's middle | move to x = 1, in Å | moments at x = 0 and 1, in μB | Bader charges likewise", "nearest_atoms": ["Ta1 | 0.77 0.18 -0.90 | 0.03 -0.01 -0.01 | 0.00 0.73 | 3.10 2.67", "N1 | -0.77 -0.18 0.90 | -0.01 -0.01 -0.02 | 0.00 0.00 | -0.16 -0.16", "O1 | -1.00 -1.52 1.33 | -0.01 -0.01 -0.01 | 0.00 0.00 | -0.95 -0.95", "O2 | -0.59 0.62 2.11 | 0.00 -0.01 -0.01 | 0.00 0.00 | -0.98 -0.98", "O3 | -0.19 1.80 -0.40 | 0.02 0.07 0.05 | 0.00 0.03 | -1.30 -1.32", "O4 | -0.73 -0.99 -1.34 | -0.02 -0.10 -0.04 | 0.00 0.03 | -1.29 -1.32", "O5 | 0.16 0.80 -2.78 | 0.00 0.01 -0.02 | 0.00 0.01 | -1.32 -1.34", "O6 | 1.57 -1.28 0.36 | -0.01 -0.07 0.07 | 0.00 0.03 | -1.37 -1.39", "O7 | 2.37 1.25 -1.87 | 0.05 0.04 -0.07 | 0.00 0.02 | -1.38 -1.39", "Hf1 | -2.60 -0.16 2.07 | 0.00 0.00 -0.01 | 0.00 0.00 | 2.72 2.71", "O8 | 1.97 1.19 0.65 | 0.04 0.02 0.01 | 0.00 0.01 | -1.38 -1.39", "O9 | 1.94 -1.32 -2.17 | 0.01 -0.02 -0.01 | 0.00 0.01 | -1.39 -1.39", "Hf2 | -2.01 -2.46 -0.59 | 0.01 0.01 -0.01 | 0.00 0.02 | 2.79 2.77", "Hf3 | 0.54 2.46 1.59 | -0.01 -0.01 -0.02 | 0.00 0.01 | 2.77 2.77", "Hf4 | 0.60 -2.90 1.64 | 0.00 0.00 0.00 | 0.00 0.01 | 2.76 2.75"]}, "curves_in_HSE06": {"columns": "x | Q in u½Å | the cell's energy in eV above its own minimum, of Ta_Hf–N_i(+2) | of Ta_Hf–N_i(+1). Brackets mark a point that the curve leaves out, as one charge's electrons are changing their state there or before it, and a dash one that wasn't obtained.", "points": ["-1.91 | -2.83 | 2.617 | –", "-1.43 | -2.11 | 1.414 | –", "-0.96 | -1.41 | 0.611 | (1.717)", "-0.48 | -0.70 | 0.146 | (1.211)", "0.00 | 0.00 | 0.000 | 0.588", "0.25 | 0.37 | 0.039 | 0.332", "0.50 | 0.74 | 0.155 | 0.148", "0.75 | 1.11 | 0.344 | 0.037", "1.00 | 1.48 | 0.606 | 0.000", "1.49 | 2.19 | 1.311 | 0.139", "2.01 | 2.97 | 2.354 | 0.599", "2.54 | 3.76 | 3.722 | 1.399", "3.11 | 4.59 | 5.481 | 2.601"]}, "host_crystal": {"primitive_cell_Å": ["5.1136 0.0000 -0.0068", "0.0000 5.1816 0.0000", "-0.8647 0.0000 5.2237"], "supercell_matrix": [[-1, 2, -1], [1, 2, 1], [2, -1, -1]], "nearest_image_Å": 12.4, "means_over_directions_in_r²SCAN": {"optical_permittivity": 4.55, "static_permittivity": 17.6, "mean_longitudinal_optical_phonon_meV": 83}, "masses_of_one_band_and_valley_in_HSE06": {"electron": {"density_of_states": 1.6, "harmonic_mean": 1.3}, "hole": {"density_of_states": 3.1, "harmonic_mean": 2.7}}}, "notes_on_the_results": {"notes_with_values_in_HSE06_unless_they_name_another_method": ["This Ta_Hf–N_i(+1) lies 2.09 eV above the lowest that was found at that charge, and so is metastable. The level between the two charges' lowest states is at 2.28 eV from the valence band's edge.", "Ta_Hf–N_i(+1) is never the lowest charge (a negative U), by at least 0.08 eV: +2 and 0 are equal at 2.20 eV from the valence band's edge.", "In the search for starts this pair at +2 lay above its separated parts at every Fermi level, so there it isn't bound, and would last only while they can't move."]}, "run_times": ["HSE06 relaxation and search for lower electronic states in our DFT code, 4 runs (145 atoms): 30 to 44 s each on one H100.", "HSE06 in our DFT code: both charges' relaxations, the points of both curves, and the searches for lower electronic states (145 atoms): 225 s on one H100.", "HSE06 relaxation of the perfect supercell, and band edges in the primitive cell, in our DFT code (144 atoms): 19 s on one H200.", "HSE06 electron–phonon couplings with the band edges in our DFT code (145 atoms): 183 s on one H100.", "DD-r²SCAN in our DFT code: both charges' relaxations, the points of both curves, and the searches for lower electronic states (145 atoms): 308 s on one H100.", "DD-r²SCAN relaxation of the perfect supercell, and band edges in the primitive cell, in our DFT code (144 atoms): 17 s on one H200.", "HISS in our DFT code: both charges' relaxations, the points of both curves, and the searches for lower electronic states (145 atoms): 345 s on one H100.", "HISS relaxation of the perfect supercell, and band edges in the primitive cell, in our DFT code (144 atoms): 49 s on one H200.", "r²SCAN in our DFT code: both charges' relaxations, the points of both curves, and the searches for lower electronic states (145 atoms): 1,182 s on 32 vCPUs (AMD EPYC 9755).", "r²SCAN relaxation of the perfect supercell, and band edges in the primitive cell, in our DFT code (144 atoms): 20 s on 32 vCPUs (AMD EPYC)."]}